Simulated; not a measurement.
{"formula": "Cs", "space_group": "Fm-3m", "property": "sound speeds, the Debye temperature, and rough estimates of the thermal conductivity", "method": {"name": "Christoffel's equation for sound, starting from the crystal as relaxed in vdW-DF3-opt2", "program": "VASP 6.6.1", "run_in": "vdW-DF3-opt2", "by_quantity": ["Debye temperature, longitudinal speed of sound, transverse speed of sound: vdW-DF3-opt2, from the elastic constants"], "in_general": "The elastic constants, from strained cells in the ground state's own method, give the speeds and the Debye temperature. Cahill's model gives the conductivity of a glass, and Slack's formula a rough one for the crystal, with no scattering calculated and the anharmonicity guessed from Poisson's ratio. In our test on 51 measured crystals, with r²SCAN's elastic constants, Slack's was typically off by a factor of 2.6, either way. The ground state's own program gives the stresses. Our own scripts fit the elastic constants to them, and apply the published formulas."}, "values": {"longitudinal_sound_speed_of_a_polycrystal_in_km/s": 1.26, "shear_sound_speed_of_a_polycrystal_in_km/s": 0.61, "Debye_mean_of_the_sound_speeds_in_km/s": 0.65, "highest_sound_speed_in_any_direction_in_km/s": 1.44, "lowest_sound_speed_in_any_direction_in_km/s": 0.36, "acoustic_impedance_of_a_polycrystal_in_MRayl": 2.6, "Debye_temperature_from_the_elastic_constants_in_K": 41, "least_lattice_thermal_conductivity_at_300_K_by_Cahill's_model_in_W/(m_K)": 0.06, "lattice_thermal_conductivity_at_300_K_by_Slack's_formula_in_W/(m_K)": null}, "structure": {"cell": {"a": 7.498}, "sites": [["Cs", "4a", 0, 0, 0]], "relaxed_in": "vdW-DF3-opt2", "starting_structure": "a calculated one from the Materials Project"}, "notes_on_the_results": {"notes": ["Sound, from the elastic constants by VASP's vdW-DF3-opt2: in a polycrystal 1.26 km/s lengthwise and 0.61 in shear, from a bulk modulus of 2.3 GPa, a shear modulus of 0.8 GPa and a density of 2.09 g/cm³. Its acoustic impedance is 2.6 MRayl.", "The three waves' speeds in km/s are 1.12, 0.86 and 0.86 along a. Over all directions they range from 0.36 to 1.44.", "Debye temperature: 41 K, from a mean speed of 0.65 km/s, which is over the single crystal's directions and weights the slowest waves most.", "Cahill's model gives 0.06 W/(m K) at 300 K for the conductivity that its lattice would have as a glass, which is roughly the least that it could have.", "In vdW-DF3-opt2 it is a metal, whose electrons carry and scatter heat, so Slack's estimate is left out."]}, "run_times": {"this_calculation": ["The learned potential PET-OMat, finite-difference Hessian to precondition DFT's relaxation, 2 runs (1 atom): 1 s each on 4 vCPUs (AMD EPYC).", "VASP, vdW-DF3-opt2 relaxation in a fixed cell for the elastic constants, 2 runs (1 atom, 16×16×16 k-mesh, 1 step): 1.7 to 1.8 min each on 16 vCPUs.", "Together these used 56 vCPU-minutes."]}}